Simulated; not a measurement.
{"title": "On fluorinated α-Al₂O₃(0001), with 10.2 F per nm², one Al atom takes 2 HCOO in exchange for the surface's halide", "sort": "ligand exchange", "process": "A model of a step in thermal atomic layer etching. Materials and reagents are varied systematically, so this pair needn't be a known or workable etch.", "surface": "fluorinated α-Al₂O₃(0001), with 10.2 F per nm². The reacting atom is one of the top Al atoms, chosen for its bonds to F. As prepared it has 2 O and 2 F as neighbours, of which 1 F is terminal. But the starting surface here is a rebuilt form that a search found, 0.97 eV below the prepared one in r²SCAN+rVV10, in which the Al atom has moved 5.5 Å and has 3 F and 3 O as neighbours.", "notation": "Each energy is that of its equation's right side less the left, so it's negative where energy is released. What isn't in square brackets is a gas.", "series": [{"series": "On fluorides and fluorinated surfaces, a metal atom takes 2 HCOO in exchange for the surface's halide", "what_changes": "the surface", "here": "fluorinated α-Al₂O₃(0001), with 10.2 F per nm²"}, {"series": "On surfaces of Al₂O₃ that end in a halide, a metal atom takes 2 HCOO in exchange for the surface's halide", "what_changes": "the face or the site", "here": "fluorinated α-Al₂O₃(0001), with 10.2 F per nm²"}, {"series": "On fluorinated α-Al₂O₃(0001), with 10.2 F per nm², one Al atom takes 2 of an anionic ligand in exchange for the surface's halide", "what_changes": "the ligand", "here": "HCOO"}, {"series": "On fluorinated α-Al₂O₃(0001), with 10.2 F per nm², one Al atom takes one HCOO after another", "what_changes": "their number", "here": 2}], "method": {"slab": "The slab was cut from the bulk crystal, with 4 Al–O₃–Al layers, of which the lowest is held. Some of the top layer's O were each exchanged for two F, at places that were sought with the learned potential PET-MAD and ranked in r²SCAN+rVV10. Its back has the same ending, which is held too. For this record DFT relaxed all but the 42 held atoms of the slab's 154 (Al₅₆O₇₀F₂₈), in a periodic cell of 12.58 by 12.58 Å at 120° (1.37 nm²) that is 30 Å high.", "dft": "Plane-wave PAW DFT in our DFT code, with a cutoff of 570 eV (around which the plane waves fade out), the Γ point alone, Gaussian smearing of 0.02 eV and a dipole correction. Each gas is one molecule in a box, at the same cutoff. Structures were converged on r²SCAN+rVV10's own forces, to 0.03 eV/Å unless a doubt says otherwise, by our optimiser, in which a learned potential only chooses the next point. Each energy is then a single point with a search for lower electronic states, magnetic ones included. The values in HSE06-D3(BJ), rev-vdW-DF2, RPBE and ωB97M-V are such single points on r²SCAN+rVV10's structures, and not those methods' own minima or saddles. RPBE has no dispersion term, so can put a state that dispersion binds, as it does a large adsorbed molecule, far too high.", "search": "Each changed surface was searched with the potential PET-MAD-S 1.6, learned from r²SCAN without spin, with D3(BJ) added, in 432 to 672 relaxations from random starts, short hot dynamics, ligands placed anew and hops of anions. Only forms in which every ligand is whole and bonded to the reacting atom, and no other metal atom has moved by over 1.6 Å, were counted. Those counts include a deeper search, from new starts and with more moves of anions, for the starting surface, the surface with 1 HCOO on its Al atom and 1 F fewer, the surface with 2 HCOO on its Al atom and 2 F fewer and the surface without its Al atom and 3 F. The prepared surface stays the start unless DFT puts another form over 0.1 eV lower. A further search began from a form of the state before that DFT had relaxed. The vacancy was also searched without the limit on moves, which found nothing over 0.1 eV below the given form. More starts were then made from these states' forms and their relatives' (with other ligands, or more or fewer, on this slab or a like one), and most were first relaxed and ranked with a second learned potential. Such a start led DFT to the given form of [the starting surface] and [the surface without its Al atom and 3 F]. This record's counts and times leave out that ranking, and the starts that weren't kept. Molecules' shapes and spins were searched with the learned potential OrbMol-v2. DFT relaxed the lowest one or few of each, and its own lowest is given. A lower form may exist."}, "known_errors": ["This sort missed our check against the temperatures at which chlorosilanes and TiCl₄ begin to etch fluoride powders, which tests only an order. Over 17 cases, the energy of an atom's whole removal from one flat face in r²SCAN+rVV10 put 28 of 38 like pairs (74%) in the measured order, where the mark was 75% and chance gives 50%. Those cases rest on seven slabs, and no other ligand or sort of surface was tested.", "A search with twice the effort and another seed led DFT to a form of one of the changed surfaces over 0.1 eV lower in 11 of 46 repeated cases (by up to 1.33 eV). Those repeats were made without any deeper search. On halides, slabs with 1.5 to 2.1 times the atoms changed 12 cases' energies by 0.076 eV on average (2.1% of their mean size), and by at most 0.22. VASP, on the same structures and where it found the same total moments, changed 26 cases' energies by 0.035 eV on average (1.3% of their mean size), and by at most 0.18. A finer k-mesh changed 24 cases' energies by 0.007 eV on average (0.2% of their mean size), and by at most 0.08.", "With two or more ligands on the atom, one search alone can miss a far lower form. ", "Molecules and crystals passed our check of the changes between like cases, against measured or tabulated enthalpies, which include the vibrations that these energies lack. r²SCAN+rVV10's mean errors, with their shares of the enthalpies' mean size, were 0.17 eV (5%) for 19 sublimations of halides, 0.10 eV (9%) for 13 gaseous dimers and adducts, 0.31 eV (33%) for 9 gas reactions that each exchange two to four F for Cl (half of it from InF₃ alone) and 0.33 eV (35%) for 4 reactions that form gaseous acetylacetonates. In the first two groups its values mostly lie above the enthalpies. On r²SCAN+rVV10's structures the four shares were 4, 8, 50 and 52% in HSE06-D3(BJ); 11, 10, 39 and 46% in rev-vdW-DF2; 43, 42, 41 and 53% in RPBE; 4, 5, 35 and 24% in ωB97M-V.", "Energies are electronic ones, extrapolated to no smearing, with no zero-point, thermal or entropy terms and no spin–orbit coupling. They hold for this slab and coverage, and the slab's size wasn't varied for this case.", "These are differences between minima. No barrier was calculated, nor any decomposition of the ligands, and each gas is the one written molecule, though some would condense or form larger ones."], "values": [{"quantity": "energy to take up the last ligand from its acid", "definition": "[the surface with 1 HCOO on its Al atom and 1 F fewer] + HCOOH → [the surface with 2 HCOO on its Al atom and 2 F fewer] + HF", "eV": {"r²SCAN+rVV10": -0.28, "HSE06-D3(BJ)": -0.32, "rev-vdW-DF2": -0.22, "RPBE": 0.18, "ωB97M-V": -0.34}, "agreement": "The 4 methods with dispersion agree on the sign, and span 0.12 eV, or 43% of r²SCAN+rVV10's value. RPBE, without dispersion, has the opposite sign to r²SCAN+rVV10."}, {"quantity": "energy for the atom to leave with its ligands", "definition": "[the surface with 2 HCOO on its Al atom and 2 F fewer] → [the surface without its Al atom and 3 F] + AlF(HCOO)₂", "eV": {"r²SCAN+rVV10": 5.44, "HSE06-D3(BJ)": 5.4, "rev-vdW-DF2": 4.88, "RPBE": 3.43, "ωB97M-V": 5.38}, "agreement": "The 4 methods with dispersion agree on the sign, and span 0.56 eV, or 10% of r²SCAN+rVV10's value. RPBE, without dispersion, has the same sign as r²SCAN+rVV10."}, {"quantity": "energy for the atom to leave as its plain halide", "definition": "[the starting surface] → [the surface without its Al atom and 3 F] + AlF₃", "eV": {"r²SCAN+rVV10": 4.46, "HSE06-D3(BJ)": 4.29, "rev-vdW-DF2": 3.89, "RPBE": 2.86, "ωB97M-V": 4.3}, "agreement": "The 4 methods with dispersion agree on the sign, and span 0.57 eV, or 13% of r²SCAN+rVV10's value. RPBE, without dispersion, has the same sign as r²SCAN+rVV10."}, {"quantity": "energy of the whole removal from this site", "definition": "[the starting surface] + 2 HCOOH → [the surface without its Al atom and 3 F] + AlF(HCOO)₂ + 2 HF", "eV": {"r²SCAN+rVV10": 4.22, "HSE06-D3(BJ)": 4.07, "rev-vdW-DF2": 3.81, "RPBE": 2.97, "ωB97M-V": 4.08}, "agreement": "The 4 methods with dispersion agree on the sign, and span 0.41 eV, or 10% of r²SCAN+rVV10's value. RPBE, without dispersion, has the same sign as r²SCAN+rVV10."}], "states": {"about": "All of these are r²SCAN+rVV10's, unless a key names another method. An atom's number is its place in the cell, and a bonded neighbour is any atom within about 1.3 times the sum of the covalent radii. A slab's gap and edges are those of the whole thin slab at its k-points, surface states and underside included, so they aren't the material's own. Where a molecule has no bound empty level, its LUMO is a state of its box. The dipole is the whole cell's, and is positive where its positive end is on top. Numbers differ from state to state. Positions are those of the reacting atom, its ligands and their bonded neighbours, or of the atoms around a vacancy, with the vacuum along +z.", "each": [{"state": "the starting surface", "formula": "Al₅₆O₇₀F₂₈", "other_starts_relaxed_by_dft_lie_higher_by_eV": [0.2, 0.27, 0.4, 0.97], "bonded_neighbours_Å": {"Al144": "F136 1.73, F149 1.85, F150 1.91, O127 1.89, O125 1.92, O121 1.93"}, "bonds_that_tie_it_to_the_surface_Å": {"Al144": [1.73, 1.85, 1.89, 1.91, 1.92, 1.93]}, "bader_charges_e": {"Al144": 2.62}, "gap_eV": {"r²SCAN+rVV10": 5.84, "HSE06-D3(BJ)": 6.89}, "band_edges_from_the_vacuum_eV": {"r²SCAN+rVV10": {"highest_filled": -8.89, "lowest_empty": -3.05}, "HSE06-D3(BJ)": {"highest_filled": -9.8, "lowest_empty": -2.9}}, "dipole_e_Å": 0.89, "positions_Å": "O121 10.51 3.51 14.92; O125 9.64 1.13 14.73; O127 12.09 1.51 14.76; F136 9.49 2.67 16.96; Al144 10.77 1.96 16.04; F149 10.54 0.27 16.77; F150 12.40 2.51 16.88"}, {"state": "the surface with 1 HCOO on its Al atom and 1 F fewer", "formula": "Al₅₆CHO₇₂F₂₇", "other_starts_relaxed_by_dft_lie_higher_by_eV": [0.21, 0.33, 0.54, 0.63, 1.54, 1.54, 1.77], "bonded_neighbours_Å": {"Al144": "F136 1.76, F151 1.92, O154 1.85, O127 1.87, O125 1.93, O121 1.93"}, "bonds_that_tie_it_to_the_surface_Å": {"Al144": [1.76, 1.87, 1.92, 1.93, 1.93]}, "ligands'_bonds_to_metal_atoms_Å": ["HCOO: O154–Al144 1.85, O156–Al145 1.77"], "rise_from_its_starting_place_Å": 0.06, "bader_charges_e": {"Al144": 2.62, "O154": -1.35, "O156": -1.38, "sum over the ligands": -0.84}, "gap_eV": {"r²SCAN+rVV10": 4.81, "HSE06-D3(BJ)": 6.17}, "dipole_e_Å": 1.37}, {"state": "the surface with 2 HCOO on its Al atom and 2 F fewer", "formula": "Al₅₆C₂H₂O₇₄F₂₆", "other_starts_relaxed_by_dft_lie_higher_by_eV": [0.08, 0.29, 0.41, 1.39, 1.39], "bonded_neighbours_Å": {"Al144": "F151 1.77, O127 1.87, O159 1.88, O153 1.89, O121 1.89, O125 2.02"}, "bonds_that_tie_it_to_the_surface_Å": {"Al144": [1.77, 1.87, 1.89, 2.02]}, "ligands'_bonds_to_metal_atoms_Å": ["HCOO: O153–Al144 1.89, O155–Al145 1.77", "HCOO: O157–Al143 1.80, O159–Al144 1.88"], "rise_from_its_starting_place_Å": 0.09, "bader_charges_e": {"Al144": 2.61, "O153": -1.33, "O155": -1.38, "O157": -1.36, "O159": -1.37, "sum over the ligands": -1.7}, "gap_eV": {"r²SCAN+rVV10": 5.0, "HSE06-D3(BJ)": 6.37}, "band_edges_from_the_vacuum_eV": {"r²SCAN+rVV10": {"highest_filled": -8.07, "lowest_empty": -3.07}, "HSE06-D3(BJ)": {"highest_filled": -8.94, "lowest_empty": -2.57}}, "dipole_e_Å": 1.61, "positions_Å": "O121 10.50 3.51 14.88; O125 9.68 1.11 14.86; O127 12.19 1.49 14.96; Al143 9.79 -0.63 15.29; Al144 10.87 2.14 16.12; Al145 13.84 1.33 15.67; F151 9.39 2.69 16.91; O153 11.97 3.23 17.19; C154 13.09 2.98 17.68; O155 13.85 2.02 17.30; H156 13.47 3.61 18.48; O157 9.76 -0.86 17.08; C158 10.55 -0.21 17.81; O159 11.16 0.82 17.44; H160 10.73 -0.58 18.83"}, {"state": "HCOOH", "formula": "CH₂O₂", "bonded_neighbours_Å": {"H1": "O2 0.97"}, "bader_charges_e": {"H1": 0.59, "O4": -1.21}}, {"state": "HF", "formula": "HF", "bonded_neighbours_Å": {"H1": "F2 0.92"}, "bader_charges_e": {"H1": 0.72, "F2": -0.72}}, {"state": "the surface without its Al atom and 3 F", "formula": "Al₅₅O₇₀F₂₅", "other_starts_relaxed_by_dft_lie_higher_by_eV": [0.55, 0.56, 0.66, 0.76, 0.76, 0.93], "bonded_neighbours_Å": {"O125": "Al143 1.69, Al119 1.81, Al106 1.92", "O127": "Al144 1.74, Al113 1.78, Al106 1.87", "O121": "Al141 1.74, Al117 1.78, Al106 1.86", "Al141": "F147 1.64, F134 1.88, O133 1.74, O121 1.74", "Al143": "O125 1.69, O120 1.70, O129 1.71", "F148": "Al144 1.64", "Al119": "O133 1.77, O125 1.81, O88 1.90, O101 1.94, O98 2.00, F136 1.81", "F136": "Al119 1.81, Al110 1.83"}, "gap_eV": {"r²SCAN+rVV10": 5.66, "HSE06-D3(BJ)": 6.65}, "dipole_e_Å": 0.97, "positions_Å": "Al119 8.04 1.61 13.92; O121 10.47 3.60 14.77; O125 9.54 1.13 14.81; O127 12.18 1.55 14.78; F136 6.96 0.37 14.67; Al141 8.96 3.99 15.53; Al143 9.84 -0.53 15.00; F148 13.44 2.67 17.14"}, {"state": "AlF(HCOO)₂", "formula": "AlC₂H₂O₄F", "bonded_neighbours_Å": {"Al1": "F2 1.64, O9 1.88, O3 1.88, O5 1.95, O7 1.95, C8 2.23, C4 2.23"}, "bader_charges_e": {"Al1": 2.58, "F2": -0.88, "O3": -1.33, "O5": -1.31, "O7": -1.31, "O9": -1.33}, "homo_lumo_gap_eV": {"r²SCAN+rVV10": 6.32, "HSE06-D3(BJ)": 7.7}, "positions_Å": "Al1 8.32 9.30 9.37; F2 8.91 10.21 10.60; O3 9.09 9.45 7.66; C4 8.19 10.31 7.38; O5 7.34 10.56 8.27; H6 8.17 10.79 6.40; O7 8.97 7.50 9.76; C8 7.76 7.19 9.88; O9 6.90 8.11 9.69; H10 7.44 6.18 10.14"}, {"state": "AlF₃", "formula": "AlF₃", "bonded_neighbours_Å": {"Al1": "F4 1.63, F3 1.63, F2 1.63"}, "bader_charges_e": {"Al1": 2.6, "F4": -0.87}}]}, "run_times": ["r²SCAN+rVV10 relaxation in our DFT code, with the learned potential PET-MAD choosing the steps, 35 runs (150 to 160 atoms): 59 to 509 s each on 16 vCPUs (AMD EPYC, AMD EPYC 9755, Intel Xeon, Intel Xeon 6975P-C).", "r²SCAN+rVV10 single point in our DFT code, with a search for lower electronic states, 34 runs (150 to 160 atoms): 54 to 349 s each on 16 vCPUs (AMD EPYC, AMD EPYC 9755, Intel Xeon, Intel Xeon 6975P-C).", "search for low forms with the learned potential PET-MAD and D3(BJ), 12 runs (150 to 160 atoms): 932 to 7,473 s each on 16 vCPUs (AMD EPYC, Intel Xeon).", "search for low forms with the learned potential PET-MAD and D3(BJ), 2 runs (154 atoms): 2,964 to 3,187 s each on 32 vCPUs (AMD EPYC, Intel Xeon).", "rev-vdW-DF2 single point in our DFT code, with a search for lower electronic states, 5 runs (150 to 160 atoms): 85 to 192 s each on 16 vCPUs (AMD EPYC, AMD EPYC 9755, Intel Xeon).", "RPBE single point in our DFT code, with a search for lower electronic states, 5 runs (150 to 160 atoms): 53 to 79 s each on 16 vCPUs (AMD EPYC, AMD EPYC 9755).", "HSE06-D3(BJ) single point in our DFT code, with a search for lower electronic states, 5 runs (150 to 160 atoms): 13 to 21 s each on one H100.", "ωB97M-V single point in our DFT code, with a search for lower electronic states, 5 runs (150 to 160 atoms): 32 to 40 s each on one H100.", "search for a molecule's low forms with the learned potential OrbMol-v2, 4 runs (2 to 10 atoms): 11 to 23 s each on 8 vCPUs (AMD EPYC, Intel Xeon).", "r²SCAN+rVV10 relaxation of a molecule in our DFT code, with the learned potential OrbMol-v2 choosing the steps, 4 runs (2 to 10 atoms): 12 to 24 s each on 16 vCPUs (AMD EPYC).", "r²SCAN+rVV10 single point of a molecule in our DFT code, with a search for lower electronic states, 4 runs (2 to 10 atoms): 29 to 54 s each on 8 vCPUs (AMD EPYC, Intel Xeon).", "rev-vdW-DF2 single point of a molecule in our DFT code, with a search for lower electronic states, 4 runs (2 to 10 atoms): 18 to 31 s each on 8 vCPUs (AMD EPYC).", "RPBE single point of a molecule in our DFT code, with a search for lower electronic states, 4 runs (2 to 10 atoms): 9 to 16 s each on 8 vCPUs (AMD EPYC).", "HSE06-D3(BJ) single point of a molecule in our DFT code, with a search for lower electronic states, 3 runs (2 to 5 atoms): 19 to 28 s each on 8 vCPUs (AMD EPYC).", "ωB97M-V single point of a molecule in our DFT code, with a search for lower electronic states, 3 runs (2 to 5 atoms): 63 to 72 s each on 8 vCPUs (AMD EPYC).", "HSE06-D3(BJ) single point of a molecule in our DFT code, with a search for lower electronic states (10 atoms): 9 s on one H200.", "ωB97M-V single point of a molecule in our DFT code, with a search for lower electronic states (10 atoms): 16 s on one H200."]}